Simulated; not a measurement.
{"formula": "Zn2TeSe", "space_group": "Cm", "property": "Seebeck coefficient against doping and temperature", "of": {"carriers": "electrons"}, "method": {"name": "Boltzmann equation at a constant relaxation time, on r²SCAN's bands with spin–orbit coupling and without rVV10", "program": "The DFT code and BoltzTraP2 26.3.1"}, "notes": ["BoltzTraP2 interpolated the bands from 257 k-points that symmetry leaves distinct, and misses further points near the edges by about 1 meV.", "Each mass is that of one parabolic band with as many electrons and the same conductivity or Seebeck coefficient.", "The values without an axis are for grains of all orientations side by side. In so low a symmetry the axes are the conductivity's principal ones, which are found anew at each doping and temperature.", "While one sign of carrier conducts, the coefficient depends on how the relaxation time changes with energy, and not on its length. The second set of values has scattering in proportion to the density of states, which in doped crystals missed measurements by more, nearly always falling short, and sometimes had the wrong sign.", "Doping only moves the Fermi level in the static crystal's bands, which is crude at 10²¹ per cm³. Phonon drag and polarons are left out, and whether the crystal can be so doped or so heated isn't calculated.", "The remaining notes are on the crystal's structure and ground state.", "The gap in r²SCAN+rVV10 is typically 20 to 30% too narrow, by our tests.", "With spin–orbit coupling a gap in r²SCAN+rVV10 is usually too narrow, so it needn't be nearer the real one than the gap without."], "caution": "Some of these results are doubtful; see the notes after them.", "values": {"net_doping_per_cm3": [1e+18, 1e+19, 1e+20, 1e+21], "seebeck_coefficient_microvolt_per_K": {"300 K": [-229, -79, -25, null], "600 K": [-319, -143, -55, null], "900 K": [-378, -194, -89, null]}, "seebeck_coefficient_with_scattering_by_density_of_states_microvolt_per_K": {"300 K": [-179, -45, 10, null], "600 K": [-262, -92, 10, null], "900 K": [-313, -130, 1, null]}, "seebeck_coefficient_by_axis_microvolt_per_K": {"best conducting": {"300 K": [-229, -79, -27, null], "600 K": [-319, -143, -62, null], "900 K": [-378, -194, -102, null]}, "second": {"300 K": [-229, -80, -25, null], "600 K": [-319, -144, -54, null], "900 K": [-381, -198, -89, null]}, "third": {"300 K": [-229, -79, -23, null], "600 K": [-318, -142, -47, null], "900 K": [-376, -191, -74, null]}}, "conductivity_over_relaxation_time_1e18_per_ohm_m_s": {"300 K": [0.21, 1.9, 13, null], "600 K": [0.2, 1.8, 12, null], "900 K": [0.18, 1.7, 12, null]}, "conductivity_over_relaxation_time_by_axis_1e18_per_ohm_m_s": {"best conducting": {"300 K": [0.22, 2.0, 13, null], "600 K": [0.2, 1.9, 13, null], "900 K": [0.18, 1.7, 13, null]}, "second": {"300 K": [0.21, 1.9, 13, null], "600 K": [0.2, 1.8, 13, null], "900 K": [0.18, 1.7, 12, null]}, "third": {"300 K": [0.21, 1.9, 12, null], "600 K": [0.2, 1.8, 12, null], "900 K": [0.18, 1.7, 11, null]}}, "undoped_seebeck_coefficient_microvolt_per_K": {"900 K": -517}, "undoped_seebeck_coefficient_with_scattering_by_density_of_states_microvolt_per_K": {"900 K": -818}, "undoped_seebeck_coefficient_by_axis_microvolt_per_K": {"best conducting": {"900 K": -301}, "second": {"900 K": -604}, "third": {"900 K": -700}}, "undoped_conductivity_over_relaxation_time_1e18_per_ohm_m_s": {"900 K": 0.00041}, "undoped_conductivity_over_relaxation_time_by_axis_1e18_per_ohm_m_s": {"best conducting": {"900 K": 0.00047}, "second": {"900 K": 0.0004}, "third": {"900 K": 0.00036}}, "undoped_carriers_of_each_sign_per_cm3": {"900 K": 1800000000000000.0}, "fermi_level_above_the_conduction_band_bottom_eV": {"300 K": [0.01, 0.12, 0.47, null], "600 K": [-0.06, 0.1, 0.45, null], "900 K": [-0.14, 0.07, 0.42, null]}, "conductivity_mass_in_electron_masses": {"300 K": [0.13, 0.15, 0.22, null], "600 K": [0.14, 0.15, 0.23, null], "900 K": [0.16, 0.17, 0.24, null]}, "seebeck_mass_in_electron_masses": {"300 K": [0.12, 0.13, 0.18, null], "600 K": [0.13, 0.13, 0.2, null], "900 K": [0.14, 0.14, 0.23, null]}, "highest_power_factor_over_relaxation_time_1e10_W_per_m_K2_s": {"300 K": 1.4, "600 K": 4.4, "900 K": 12}, "doping_at_that_power_factor_per_cm3": {"300 K": 4e+18, "600 K": 1e+20, "900 K": 1e+20}, "seebeck_coefficient_at_that_power_factor_microvolt_per_K": {"300 K": -132, "600 K": -55, "900 K": -87}, "with_a_coefficient_of_at_least_100_microvolt_per_K": {"highest_power_factor_over_relaxation_time_1e10_W_per_m_K2_s": {"600 K": 3.7, "900 K": 7.8}, "doping_at_that_power_factor_per_cm3": {"600 K": 1e+19, "900 K": 6e+19}, "seebeck_coefficient_at_that_power_factor_microvolt_per_K": {"600 K": -136, "900 K": -101}}, "gap_of_these_bands_eV": 1.46}, "structure": {"cell": {"a": 13.736, "b": 4.154, "c": 7.17, "beta": 100.22}, "sites": [["Zn", "2a", 0, 0, 0], ["Zn", "2a", 0.2363, 0, 0.7482], ["Zn", "2a", 0.4827, 0, 0.4668], ["Zn", "2a", 0.7463, 0, 0.2215], ["Te", "2a", 0.4301, 0, 0.8009], ["Te", "2a", 0.6761, 0, 0.54], ["Se", "2a", 0.1819, 0, 0.0543], ["Se", "2a", 0.9276, 0, 0.2906]], "relaxed_in": "r²SCAN+rVV10", "starting_structure": "a calculated one from the Alexandria database"}, "ground_state": {"method": "r²SCAN+rVV10", "program": "dft", "energy_above_hull_meV_per_atom": 18, "magnetic_order": "none"}, "notes_on_the_results": {"notes": ["The bands have a gap of 1.46 eV, against a gap of 1.63 eV without spin–orbit coupling.", "Within 0.3 eV of their bottom, the conduction bands have minima at Γ (one valley).", "The undoped values hang on the gap, and the coefficient above all on the assumption that electrons and holes have the same relaxation time. At 900 K they hold only for a perfect crystal, since a real one's defects can outnumber so few carriers. At 900 K the coefficient can be tens of μV/K off, since the sums count no state over 18 kT from the Fermi level. At 300 and 600 K the gap is too wide for the sums to give them.", "A null Seebeck coefficient at one doping is where the Fermi level would lie over 0.5 eV beyond the gap, which wasn't calculated.", "The highest power factor is sought among the dopings of 10¹⁷ to 10²¹ per cm³ that give the coefficient the carriers' own sign, and leave the Fermi level within 0.5 eV of the gap. At 600 and 900 K it is still rising at one of those limits. At 600 and 900 K its coefficient is under 100 μV/K in size, so the carriers' own conduction of heat would leave a poor thermoelectric."], "on_the_method": {"known_error": "In our only tests with gaps over 1 eV in r²SCAN, on three oxides and TiCoSb, whose gaps reach 2.2 eV, it fell short of all 14 measured coefficients, typically by a third."}}, "run_times": {"this_property": ["r²SCAN single point, 2 runs (8 atoms): 9 s (60 k-points) and 20 s (192 k-points) on 4 vCPUs (AMD EPYC).", "r²SCAN single point with band energies, 3 runs (8 atoms, 60 k-points): from 11 s (bands at 15 k-points) to 27 s (bands at 108 k-points) on 4 vCPUs (AMD EPYC), summing to 49 s.", "r²SCAN+SOC single point with band energies, 4 runs (8 atoms, 60 k-points): from 18 s (bands at 26 k-points) to 44 s (bands at 110 k-points) on 16 vCPUs (AMD EPYC), summing to 2.0 min.", "BoltzTraP2, band interpolation and Boltzmann transport (8 atoms, 12 bands, 257 irreducible k-points): 18 s on 4 vCPUs (Intel Xeon).", "BoltzTraP2, band interpolation and search for valleys (8 atoms, 12 bands, 257 irreducible k-points): 14 s on 4 vCPUs (Intel Xeon).", "Together these used 40 vCPU-minutes."]}}